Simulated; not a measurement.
{"formula": "RbAgMnCl4", "space_group": "P2_1/m", "property": "effective masses", "method": {"name": "r²SCAN+U+rVV10 without spin–orbit coupling or phonons, as the bare bands' conductivity masses, averaged over each edge's carriers at 300 K", "program": "The DFT code and BoltzTraP2 26.3.1"}, "notes": ["A carrier's mass is the harmonic mean over directions.", "The distance to the next band is the least at one k-point, among the states within 0.1 eV of the edge.", "The moments are held in their order, which a real crystal may have lost at 300 K. Another order, even of nearly the same energy, can halve or double a heavy mass.", "Values are capped at 50 mₑ. A heavier mass is only rough, and the interpolation's noise can make it far too light.", "These masses can depend strongly on the U, and with the same U two codes differed by a quarter in one of our tests. Real carriers in such a crystal may hop as small polarons, which are left out.", "Coordinates of k are in the reciprocal axes of the conventional cell.", "The remaining notes are on the crystal's structure and ground state.", "In our tests on five chlorides and bromides, the gap in r²SCAN with a U was up to 1.5 eV too narrow.", "r²SCAN+U+rVV10 can choose the wrong magnetic order, or give one to a crystal that really has none."], "caution": "Some of these results are doubtful; see the notes after them.", "values": {"electron_mass_mₑ": 0.47, "electron_masses_by_direction_mₑ": {"at 8° from the normal to the ab plane": 0.51, "across that direction": 0.46}, "electron_density_of_states_mass_mₑ": 0.46, "effective_density_of_conduction_states_at_300_K_per_cm3": 7.9e+18, "conduction_bottom_at": "Γ", "distance_to_the_next_conduction_band_of_its_spin_eV": 0.73, "hole_mass_mₑ": 3.1, "hole_masses_by_direction_mₑ": {"along b": 1.0, "at 16° from [10−1]": "over 50", "at 4° from [101]": "over 50"}, "hole_density_of_states_mass_mₑ": 7.3, "effective_density_of_valence_states_at_300_K_per_cm3": 5e+20, "valence_top_at": "zone-boundary point k = (0, 0, 0.5)", "distance_to_the_next_valence_band_of_its_spin_eV": 0.15}, "structure": {"cell": {"a": 6.255, "b": 6.993, "c": 8.875, "beta": 105.9}, "sites": [["Rb", "2e", 0.2614, 0.25, 0.442], ["Ag", "2e", 0.3279, 0.25, 0.9744], ["Mn", "2e", 0.729, 0.25, 0.829], ["Cl", "2e", 0.8486, 0.25, 0.6009], ["Cl", "2e", 0.9837, 0.25, 0.077], ["Cl", "4f", 0.4565, -0.0007, 0.7852]], "relaxed_in": "r²SCAN+U+rVV10 (U = 1.7 eV on Mn)", "starting_structure": "a calculated one from the Alexandria database"}, "ground_state": {"method": "r²SCAN+U+rVV10", "program": "dft", "energy_above_hull_meV_per_atom": 73, "magnetic_order": "antiferromagnetic"}, "notes_on_the_results": {"notes": ["Holes, whose edge lies at the zone-boundary point k = (0, 0, 0.5): 1.04 mₑ along b, 79 at 16° from [10−1] and 140 at 4° from [101], with a harmonic mean of 3.05. Their density-of-states mass, with all bands and valleys, is 7.31 mₑ. At the edge's own wavevector, the next band of its spin lies 0.21 eV lower. Among the states within 0.1 eV of the edge, that vertical distance falls to about 0.15 eV."], "on_the_method": {"known_error": "We have no test on magnets or on bands as narrow as its holes', whose masses depend strongly on the functional and the U, and whose real carriers often hop as small polarons."}}, "run_times": {"this_property": ["r²SCAN+U+rVV10 single point with band energies, 5 runs (14 atoms, 120 k-points, spin-polarised): from 44 s (bands at 48 k-points) to 3.2 min (bands at 320 k-points) on 16 vCPUs (Intel Xeon), summing to 8.5 min.", "BoltzTraP2, band interpolation and Boltzmann transport (14 atoms, 10 bands, 549 irreducible k-points): 6 s on 4 vCPUs (AMD EPYC).", "Together these used 2.3 vCPU-hours."]}}